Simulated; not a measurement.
{"formula": "CuInSe2", "space_group": "I-42d", "property": "the elastic constants, and the bulk, shear and Young's moduli", "method": {"name": "small strains, starting from the crystal as relaxed in rVV10", "program": "VASP 6.6.1", "run_in": "rVV10", "as_run": ["VASP strained the relaxed crystal, in rVV10."], "in_general": "The cell is strained slightly along each independent direction, its atoms are relaxed, and the elastic constants are read from the stresses, in the ground state's own method and magnetic order. The moduli are Hill's means for a dense polycrystal at 0 K. They say how a perfect crystal gives at first, and nothing of when it yields or breaks. Our DFT code, VASP or ABINIT gives the forces and stresses, and our own scripts fit the constants to them. Outside our DFT code they also relax the atoms, and they correct VASP's stress for its cutoff."}, "notes": ["VASP strained the relaxed crystal, in rVV10."], "structure": {"cell": {"a": 5.903, "c": 11.89}, "sites": [["Cu", "4a", 0, 0, 0], ["In", "4b", 0, 0, 0.5], ["Se", "8d", 0.2177, 0.25, 0.125]], "relaxed_in": "rVV10", "starting_structure": "a measured one from the Crystallography Open Database"}, "values": {"bulk_modulus_in_GPa": 54, "shear_modulus_in_GPa": 20, "Young's_modulus_in_GPa": 52}, "notes_on_the_results": {"notes": ["Elastic constants in GPa (atoms relaxed under strains of about 2%, x along a and y in the plane of a and b): C₁₁ = 68.7, C₁₂ = 46.1, C₁₃ = 46.0, C₃₃ = 69.3, C₄₄ = 28.1, C₆₆ = 28.1.", "A polycrystal, by Hill's mean: bulk modulus 53.6 GPa, shear modulus 19.6 GPa, Young's modulus 52.4 GPa, Poisson's ratio 0.34."]}, "run_times": {"this_calculation": ["The learned potential PET-OMat, finite-difference Hessian to precondition DFT's relaxation, 4 runs (8 atoms): 9 to 10 s each on 4 vCPUs (AMD EPYC), summing to 38 s.", "VASP, rVV10 relaxation in a fixed cell for the elastic constants, 4 runs (8 atoms, 12×12×12 k-mesh, 3 steps): 12 to 48 min each on 16 vCPUs (AMD EPYC), summing to 2.0 h.", "Together these used 31 vCPU-hours."]}}